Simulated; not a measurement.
{"formula": "Ba3Fe2ScO9", "space_group": "P-3m1", "property": "plasma frequency and Fermi velocity", "method": {"name": "r²SCAN+U (U = 2.5 eV on Fe)", "program": "The DFT code and BoltzTraP2 26.3.1", "known_error": "In our tests on 28 metals, its plasma frequencies missed the measured ones by 13% in the median and were mostly too high, most of all in the magnets Fe and FeSn, at 1.7 and 2.6 times the measured."}, "notes": ["BoltzTraP2 interpolated the bands from 131 irreducible k-points. The sums over the Fermi surface are at 300 K, without spin–orbit coupling. The plasma frequency is Drude's, unscreened. All electrons are taken to have one mean free path λ, which isn't calculated. Correlations that make electrons heavier are left out.", "These figures depend on the U, and this method can leave a real Mott insulator metallic.", "These are the figures of the magnetic order that is given, and can change much with that order.", "The remaining notes are on the crystal's structure and ground state.", "r²SCAN+U can choose the wrong magnetic order, or give one to a crystal that really has none."], "caution": "The crystal's structure or ground state is in some doubt; see the notes after the results.", "values": {"plasma_frequency_eV": 2.05, "rms_fermi_velocity_1e5_m_per_s": 2.92, "resistivity_times_mean_free_path_1e-16_ohm_m2": 39.3, "lowest_plasma_frequency_eV": 2.04, "highest_plasma_frequency_eV": 2.06, "resistivity_times_mean_free_path_along_best_axis_1e-16_ohm_m2": 39.3, "resistivity_times_mean_free_path_along_worst_axis_1e-16_ohm_m2": 39.4, "spin_polarisation_of_current_percent": 93}, "structure": {"cell": {"a": 5.668, "c": 6.929}, "sites": [["Ba", "1a", 0, 0, 0], ["Ba", "2d", "1/3", "2/3", 0.3281], ["Fe", "2d", "1/3", "2/3", 0.8315], ["Sc", "1b", 0, 0, 0.5], ["O", "3e", 0.5, 0, 0], ["O", "6i", 0.1738, 0.8262, 0.6769]], "relaxed_in": "r²SCAN+U (U = 2.5 eV on Fe)", "starting_structure": "a calculated one from the Alexandria database"}, "ground_state": {"method": "r²SCAN+U", "program": "dft", "energy_above_hull_meV_per_atom": 37, "magnetic_order": "ferromagnetic"}, "notes_on_the_results": {"notes": ["The plasma frequency is 2.06 eV in the ab plane and 2.04 along c, with a root mean square of 2.05.", "The resistivity times λ is 39.3 × 10⁻¹⁶ Ω m² in the ab plane and 39.4 along c, with a harmonic mean of 39.3.", "The mean plasma frequency is 2.02 eV for the majority spin and 0.37 eV for the minority spin, which add in squares. In these sums the two spins have 0.16 and 0.08 states per eV and atom, with root-mean-square velocities of 3.54 and 0.91 × 10⁵ m/s. With one relaxation time, the current's spin polarisation is 93%, in favour of the majority spin.", "The remaining notes are on the crystal's structure and ground state.", "The crystal comes out as a metal with its U, which suits insulators: a U favours moments, and an order of charges or orbitals that would open a gap can be missed."]}, "run_times": {"this_property": ["r²SCAN+U single point with band energies, 3 runs (15 atoms, 576 k-points, spin-polarised): from 21 s (bands at 55 k-points) to 39 s (bands at 320 k-points) on 16 vCPUs (AMD EPYC), summing to 91 s.", "BoltzTraP2, band interpolation and Boltzmann transport, 2 runs (15 atoms, 16 bands): 5 s (55 irreducible k-points) and 5 s (131 irreducible k-points) on 4 vCPUs (AMD EPYC).", "Together these used 25 vCPU-minutes."]}}